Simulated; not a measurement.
{"formula": "Nb2GaC", "space_group": "R-3m", "property": "plasma frequency and Fermi velocity", "method": {"name": "r²SCAN", "program": "The DFT code and BoltzTraP2 26.3.1", "known_error": "In our tests on 28 metals, its plasma frequencies missed the measured ones by 13% in the median and were mostly too high, most of all in the magnets Fe and FeSn, at 1.7 and 2.6 times the measured."}, "notes": ["BoltzTraP2 interpolated the bands from 391 irreducible k-points. The sums over the Fermi surface are at 300 K, without spin–orbit coupling. The plasma frequency is Drude's, unscreened. All electrons are taken to have one mean free path λ, which isn't calculated. Correlations that make electrons heavier are left out."], "caution": "The crystal's structure or ground state is in some doubt; see the notes after the results.", "structure": {"cell": {"a": 3.149, "c": 20.401}, "sites": [["Nb", "6c", 0, 0, 0.2254], ["Ga", "3a", 0, 0, 0], ["C", "3b", 0, 0, 0.5]], "relaxed_in": "r²SCAN", "starting_structure": "a calculated one from the Alexandria database"}, "values": {"plasma_frequency_eV": 4.9, "rms_fermi_velocity_1e5_m_per_s": 5.44, "resistivity_times_mean_free_path_1e-16_ohm_m2": 12.2, "lowest_plasma_frequency_eV": 4.83, "highest_plasma_frequency_eV": 4.93, "resistivity_times_mean_free_path_along_best_axis_1e-16_ohm_m2": 12.0, "resistivity_times_mean_free_path_along_worst_axis_1e-16_ohm_m2": 12.5}, "ground_state": {"method": "r²SCAN", "program": "dft", "energy_above_hull_meV_per_atom": 87, "magnetic_order": "none"}, "notes_on_the_results": {"notes": ["The plasma frequency is 4.93 eV in the ab plane and 4.83 along c, with a root mean square of 4.90. On their own k-mesh, these sums have 0.45 states per eV and atom at the Fermi level.", "The resistivity times λ is 12.0 × 10⁻¹⁶ Ω m² in the ab plane and 12.5 along c, with a harmonic mean of 12.2.", "The remaining notes are on the crystal's structure and ground state.", "The crystal lies 87 meV per atom above another structure of this formula, one from the Materials Project in space group P6_3/mmc."]}, "run_times": {"this_property": ["r²SCAN single point with band energies, 3 runs (4 atoms, 800 k-points): from 9 s (bands at 144 k-points) to 14 s (bands at 320 k-points) on 4 vCPUs (AMD EPYC), summing to 36 s.", "BoltzTraP2, band interpolation and Boltzmann transport, 2 runs (4 atoms): 9 s (2 bands, 144 irreducible k-points) and 11 s (4 bands, 391 irreducible k-points) on 4 vCPUs (AMD EPYC).", "Together these used 3.7 vCPU-minutes."]}}